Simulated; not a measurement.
{"material": "amorphous SiO₂/largely crystalline HfO₂ with an oxide layer of B", "family": "dipole layers between amorphous silica and largely crystalline hafnia", "design": {"dopant": "B", "codopant": null, "share": 50}, "added_cations_1e14_per_cm2": {"B": 7.26}, "method": "Learned potentials made this structure. NEP89 quenched the two films, and PET-MAD relaxed them, and then, with every mass set to 25 u, melted the middle of the stack at 5000 K, held it at 3200 K for 4.5 ps, cooled it to 1400 K in 9 ps and then to 100 K, and relaxed it. r²SCAN at 500 eV (PAW, Γ point, dipole correction) then relaxed it for up to 12 steps, towards 0.12 eV/Å. Atoms tagged 0 stayed where the potentials put them, and those tagged 2 moved as one body. A threshold shift is the vacuum step of a blank, which is the same stack with a layer of HfO₂, less this stack's.", "check_against_measurements": "This method missed its check: for six elements, differences between mean shifts were 0.32 V off, where 0.25 was allowed and predicting no change gives 0.44. That supports a large change's direction, and not its size. The other quantities are unchecked. No measured shift was compared for B.", "limits": "There is no silicon channel, gate metal or fixed charge, and the layer was put at the interface by hand. The potentials have no explicit long-range electrostatics. PET-MAD's energies favour large dipoles more than r²SCAN's do, so it probably exaggerates differences between layers. The slab's free faces can set its gap.", "note": "This is one small glass. Its step scatters by about 0.8 V from glass to glass, so only the mean of many is a prediction. A state's shares are as the DFT code divides it among the atoms, and another division would give other shares.", "caution": "Some of these results are doubtful; see the notes after them.", "zero_of_the_shifts": "The blank only adds HfO₂ to HfO₂, which should shift nothing, yet its vacuum step lies 0.26 ± 0.05 V from that of the stack with no layer, for an unknown cause. So the zero of these shifts is unsure by about that much, and those from the blank were mostly more negative than the measured ones. This layer's mean shift is negative from the blank and positive from the stack with no layer, so the calculation doesn't show which way it moves a threshold.", "threshold_shift_of_all_cells_V": {"mean": -0.07, "standard_error": 0.08, "cells": 127, "mean_from_the_stack_with_no_layer": 0.189}, "r2SCAN": {"vacuum_step_hafnia_less_silica_eV": -1.733, "slab_gap_eV": 3.857, "highest_filled_state_shares": {"Si": 0.01, "O": 0.94, "Hf": 0.03, "B": 0.02}, "lowest_empty_state_shares": {"Si": 0.0, "O": 0.4, "Hf": 0.6, "B": 0.0}, "threshold_shift_V": 0.315, "largest_force_left_eV_per_angstrom": 0.123, "dopants": {"B": {"effective_coordination_number": 3.06, "oxygen_bond_angstrom": 1.384, "share_of_its_oxygens_on_Si": 0.24, "share_of_its_oxygens_on_Hf": 0.62}}, "Si_O_Si_bridges": 43, "oxygens_on_one_Si": 10, "O_O_bonds": 0}, "structure_from_the_learned_potentials": {"cell_angstrom": [10.5, 10.5, 29.0], "elements": "Si O O Si Si Si Si O O Si Si O Si O O O O O O Si O O Si O O O O Si O Si O Si O O O O O O Si O O O Si O Si O Si Si O Si O Si Si O O Si O O O O O O O Si O Si O O O O O O O O O Hf Hf Hf O O O Hf O Hf O Hf O Hf Hf Hf O O O Hf O O Hf Hf O O Hf Hf O O O Hf O O Hf O O Hf O O O O O Hf Hf O O Hf O O Hf O O Hf Hf O O O O O O O O O O O Hf O O O O B O B B B O B O O O O O O O B B O B O", "tags": "00011000001101010111011001100101111101110100111110001101111001001010101012121222221222212211211211212121112211121121212211221222211121121121112211111111111111111111", "positions_angstrom": [[0.76, 0.581, 6.121], [4.452, 4.374, 8.286], [8.65, 3.185, 7.01], [3.852, 3.806, 12.499], [9.187, 4.134, 10.793], [4.683, 7.5, 6.82], [5.706, 1.906, 6.213], [0.191, 9.733, 6.827], [2.17, 0.05, 5.468], [8.631, 1.666, 6.42], [6.066, 7.363, 10.721], [4.463, 7.467, 10.552], [9.533, 9.768, 7.97], [8.777, 7.154, 12.908], [4.379, 6.017, 6.207], [10.101, 5.018, 11.779], [1.183, 1.844, 7.046], [2.443, 0.106, 11.927], [7.66, 4.434, 11.337], [8.921, 1.39, 12.083], [5.341, 3.475, 5.948], [5.859, 10.237, 9.477], [6.672, 4.949, 12.498], [3.704, 10.429, 7.723], [3.813, 7.754, 8.176], [5.251, 0.383, 11.917], [10.163, 7.218, 10.56], [9.352, 4.511, 7.613], [2.787, 3.875, 6.31], [10.085, 6.622, 12.124], [4.206, 8.718, 5.83], [9.269, 4.182, 16.046], [10.292, 9.726, 9.38], [6.997, 5.352, 14.058], [7.959, 1.73, 13.37], [7.913, 0.48, 11.136], [7.197, 1.58, 5.67], [6.732, 8.713, 11.343], [3.18, 4.416, 9.392], [6.218, 6.419, 12.018], [8.646, 0.603, 7.663], [3.535, 4.237, 10.959], [1.56, 3.396, 7.257], [2.054, 3.38, 8.802], [3.172, 7.374, 9.571], [3.118, 4.588, 13.742], [0.448, 8.617, 10.359], [3.751, 0.982, 11.586], [1.999, 8.394, 9.944], [7.62, 7.162, 7.969], [9.89, 1.242, 5.427], [4.726, 0.668, 8.753], [6.468, 10.279, 10.996], [3.498, 2.247, 12.549], [8.622, 8.436, 7.966], [1.018, 10.339, 12.709], [6.959, 6.879, 9.452], [3.856, 1.317, 9.975], [5.451, 3.924, 12.644], [9.582, 4.357, 9.209], [0.354, 4.46, 6.978], [0.302, 9.225, 11.813], [4.675, 0.869, 5.493], [4.265, 4.461, 6.662], [10.374, 0.987, 12.691], [3.661, 10.243, 6.098], [2.539, 5.903, 9.397], [8.454, 5.859, 7.384], [0.926, 6.884, 13.004], [5.608, 1.663, 7.83], [9.35, 2.572, 11.079], [6.298, 7.531, 7.082], [4.93, 6.876, 17.93], [6.598, 1.513, 23.57], [7.728, 5.1, 19.752], [5.16, 1.512, 22.045], [6.284, 5.267, 18.308], [10.415, 5.007, 22.04], [6.272, 10.261, 21.758], [9.043, 5.006, 23.509], [3.746, 6.767, 21.565], [10.41, 1.511, 22.042], [10.499, 6.344, 17.746], [5.157, 8.513, 22.05], [3.744, 10.265, 21.562], [7.745, 10.26, 23.143], [9.004, 3.252, 21.557], [3.612, 6.795, 19.423], [7.748, 6.76, 23.143], [7.748, 3.257, 23.141], [6.818, 8.163, 15.797], [2.955, 3.818, 16.096], [3.787, 8.517, 23.522], [1.483, 7.793, 14.647], [4.888, 4.919, 19.815], [8.998, 6.762, 21.558], [3.606, 10.009, 19.446], [6.26, 1.333, 18.45], [1.346, 8.512, 23.57], [6.88, 3.242, 18.253], [2.495, 6.762, 23.147], [8.695, 3.35, 19.48], [6.281, 3.26, 21.749], [0.354, 0.44, 18.194], [9.474, 3.861, 17.663], [3.276, 3.117, 19.424], [1.032, 3.259, 21.75], [6.604, 5.008, 23.57], [1.125, 4.534, 17.364], [2.307, 1.168, 19.582], [9.1, 5.835, 15.914], [2.497, 3.26, 23.144], [3.4, 8.13, 15.006], [2.506, 8.416, 19.147], [1.024, 6.762, 21.757], [4.966, 8.503, 19.974], [1.022, 10.263, 21.756], [9.199, 6.598, 19.44], [2.493, 10.263, 23.146], [9.039, 8.512, 23.513], [6.182, 5.047, 16.287], [6.262, 8.503, 17.587], [3.788, 1.512, 23.519], [3.753, 3.258, 21.561], [7.168, 8.031, 13.832], [6.273, 6.763, 21.759], [1.351, 5.009, 23.57], [10.409, 8.512, 22.042], [5.164, 5.009, 22.046], [7.739, 9.919, 13.8], [10.24, 4.925, 19.959], [9.841, 8.512, 19.842], [8.994, 10.262, 21.556], [2.565, 5.06, 18.813], [4.909, 1.531, 19.908], [6.599, 8.511, 23.573], [5.254, 8.451, 13.592], [4.946, 10.209, 17.889], [1.346, 1.515, 23.571], [7.57, 10.046, 18.154], [9.267, 10.406, 19.303], [1.43, 2.809, 18.367], [3.792, 5.011, 23.515], [9.038, 1.506, 23.515], [1.284, 9.706, 14.142], [7.376, 0.693, 14.071], [7.853, 1.455, 19.686], [0.972, 1.476, 18.949], [5.047, 0.883, 15.058], [2.693, 4.757, 15.036], [7.53, 7.071, 18.33], [9.977, 6.731, 16.488], [4.354, 2.043, 15.389], [4.319, 10.285, 14.827], [7.904, 3.639, 15.421], [10.349, 1.752, 19.945], [4.277, 2.663, 17.688], [0.253, 3.791, 15.629], [10.422, 7.831, 15.896], [4.347, 8.929, 14.467], [6.972, 4.674, 15.28], [6.414, 1.008, 15.032], [3.887, 2.809, 16.373], [1.978, 5.778, 15.586]]}, "structure_after_r2SCAN": {"cell_angstrom": [10.5, 10.5, 29.0], "elements": "Si O O Si Si Si Si O O Si Si O Si O O O O O O Si O O Si O O O O Si O Si O Si O O O O O O Si O O O Si O Si O Si Si O Si O Si Si O O Si O O O O O O O Si O Si O O O O O O O O O Hf Hf Hf O O O Hf O Hf O Hf O Hf Hf Hf O O O Hf O O Hf Hf O O Hf Hf O O O Hf O O Hf O O Hf O O O O O Hf Hf O O Hf O O Hf O O Hf Hf O O O O O O O O O O O Hf O O O O B O B B B O B O O O O O O O B B O B O", "tags": "00011000001101010111011001100101111101110100111110001101111001001010101012121222221222212211211211212121112211121121212211221222211121121121112211111111111111111111", "positions_angstrom": [[0.76, 0.581, 6.121], [4.452, 4.374, 8.286], [8.65, 3.185, 7.01], [4.053, 3.734, 12.38], [9.3, 4.059, 10.755], [4.683, 7.5, 6.82], [5.706, 1.906, 6.213], [0.191, 9.733, 6.827], [2.17, 0.05, 5.468], [8.631, 1.666, 6.42], [6.151, 7.268, 10.765], [4.548, 7.33, 10.582], [9.533, 9.768, 7.97], [9.079, 7.028, 12.78], [4.379, 6.017, 6.207], [10.285, 4.878, 11.732], [1.183, 1.844, 7.046], [2.497, 0.058, 11.937], [7.762, 4.462, 11.051], [8.972, 1.27, 12.043], [5.341, 3.475, 5.948], [5.857, 10.196, 9.444], [6.883, 4.792, 12.336], [3.704, 10.429, 7.723], [3.813, 7.754, 8.176], [5.295, 0.303, 11.89], [10.419, 7.108, 10.47], [9.352, 4.511, 7.613], [2.787, 3.875, 6.31], [10.392, 6.488, 12.021], [4.206, 8.718, 5.83], [10.201, 3.75, 15.668], [10.342, 9.67, 9.357], [7.602, 4.772, 13.754], [7.957, 1.523, 13.323], [7.961, 0.379, 11.082], [7.197, 1.58, 5.67], [6.796, 8.655, 11.324], [3.188, 4.411, 9.371], [6.409, 6.347, 12.096], [8.646, 0.603, 7.663], [3.617, 4.184, 10.895], [1.56, 3.396, 7.257], [2.054, 3.38, 8.802], [3.245, 7.347, 9.594], [3.492, 4.631, 13.602], [0.561, 8.585, 10.322], [3.799, 0.929, 11.588], [2.145, 8.441, 9.991], [7.62, 7.162, 7.969], [9.89, 1.242, 5.427], [4.726, 0.668, 8.753], [6.493, 10.214, 10.947], [3.585, 2.215, 12.522], [8.622, 8.436, 7.966], [1.072, 10.251, 12.701], [6.998, 6.838, 9.456], [3.877, 1.298, 9.985], [5.654, 3.783, 12.383], [9.582, 4.357, 9.209], [0.354, 4.46, 6.978], [0.338, 9.164, 11.782], [4.675, 0.869, 5.493], [4.265, 4.461, 6.662], [10.426, 0.908, 12.683], [3.661, 10.243, 6.098], [2.556, 5.903, 9.421], [8.454, 5.859, 7.384], [1.25, 6.781, 12.867], [5.608, 1.663, 7.83], [9.37, 2.496, 11.09], [6.298, 7.531, 7.082], [5.78, 6.196, 17.592], [7.568, 0.895, 23.19], [8.618, 4.436, 19.452], [6.129, 0.894, 21.664], [7.164, 4.604, 17.985], [11.385, 4.389, 21.66], [7.242, 9.643, 21.377], [10.012, 4.388, 23.128], [4.716, 6.149, 21.184], [11.38, 0.893, 21.661], [11.22, 5.883, 17.466], [6.127, 7.895, 21.669], [4.714, 9.647, 21.181], [8.715, 9.642, 22.762], [9.974, 2.634, 21.176], [4.499, 6.202, 19.086], [8.718, 6.142, 22.762], [8.718, 2.639, 22.76], [7.45, 7.557, 15.568], [3.754, 3.874, 15.947], [4.756, 7.899, 23.142], [1.829, 7.694, 14.53], [5.787, 4.302, 19.495], [9.968, 6.144, 21.177], [4.518, 9.453, 19.082], [7.227, 0.676, 17.998], [2.316, 7.894, 23.189], [7.794, 2.595, 17.918], [3.465, 6.144, 22.766], [9.594, 2.716, 19.104], [7.251, 2.642, 21.368], [1.279, -0.127, 17.781], [10.284, 3.361, 17.292], [4.165, 2.561, 19.085], [2.001, 2.641, 21.369], [7.573, 4.39, 23.189], [1.874, 4.115, 17.288], [3.235, 0.594, 19.172], [9.953, 5.382, 15.546], [3.467, 2.642, 22.763], [3.688, 8.22, 14.914], [3.433, 7.843, 18.833], [1.994, 6.144, 21.376], [5.946, 7.906, 19.568], [1.992, 9.645, 21.375], [10.013, 6.004, 19.119], [3.463, 9.645, 22.766], [10.008, 7.894, 23.132], [7.066, 4.356, 16.005], [7.064, 7.878, 17.403], [4.758, 0.894, 23.138], [4.723, 2.64, 21.18], [7.553, 7.953, 13.672], [7.243, 6.145, 21.378], [2.321, 4.391, 23.189], [11.379, 7.894, 21.662], [6.134, 4.391, 21.665], [8.293, 9.772, 13.913], [11.185, 4.319, 19.518], [10.753, 7.9, 19.494], [9.964, 9.644, 21.175], [3.382, 4.516, 18.671], [5.859, 0.925, 19.478], [7.568, 7.893, 23.192], [5.672, 8.564, 13.697], [5.817, 9.608, 17.535], [2.315, 0.897, 23.19], [8.471, 9.378, 17.813], [10.216, 9.771, 18.89], [2.292, 2.266, 18.035], [4.761, 4.393, 23.134], [10.008, 0.888, 23.134], [1.375, 9.583, 14.108], [7.765, 0.477, 14.187], [8.807, 0.804, 19.266], [1.886, 0.907, 18.554], [5.545, 0.858, 15.022], [3.216, 4.757, 14.928], [8.365, 6.42, 18.026], [10.651, 6.322, 16.251], [5.083, 2.162, 14.968], [4.66, 10.379, 14.842], [8.884, 3.193, 14.973], [11.287, 1.121, 19.579], [5.079, 2.445, 17.311], [1.234, 3.421, 15.391], [10.848, 7.577, 15.855], [4.687, 9.016, 14.485], [7.81, 4.093, 14.927], [6.916, 0.661, 15.321], [4.666, 2.832, 16.053], [2.503, 5.735, 15.513]]}, "notes_on_the_results": {"known_limit": "The melt's height was fixed by an assumed volume for each oxide, mostly near its crystal's, so the added thickness largely repeats that input, and says little about which volumes suit a glass. Also, the blank's own HfO₂ opens about two Si–O–Si bridges a cell, and leaves about four more oxygens on one Si, so a gain in bridges against the blank needn't mean that a layer makes any. "}, "run_times": ["melt and quench of 2 cells with the learned potential PET-MAD, 64 runs (164 atoms): 2,351 to 4,803 s each on 4 vCPUs (AMD EPYC, Intel Xeon).", "r²SCAN relaxation, 128 runs (164 atoms): 96 to 655 s each on 16 vCPUs (AMD EPYC, Intel Xeon).", "HSE06 single point, 4 runs (164 atoms): 414 to 902 s each on 16 vCPUs (AMD EPYC, Intel Xeon)."]}